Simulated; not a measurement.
{"formula": "Sr2RuH6", "space_group": "Fm-3m", "property": "relaxed structure and formation energy", "method": {"name": "r²SCAN", "program": "dft", "known_error": "On compounds other than oxides and halides in our tests, it missed measured formation enthalpies by 0.06 eV per atom and volumes by 1.6% on average. Its competing phases and elements may have used any of our builds. Put on one zero, their energies agreed within 0.13 meV per atom in nine of ten, but about one magnetic run in fifty ended in another state."}, "notes": ["A learned potential took the relaxation's first steps, and DFT finished it. No distortion of lower symmetry was looked for, except any that an order of spins or orbitals brings, so the crystal may be unstable against one.", "The hull is built from a list of measured and predicted phases of these elements, in the same method. Most of those were relaxed by a learned potential and then loosely by DFT, which in a few left the potential's cell as it was.", "In our tests the cohesive energies of 22 transition metals missed by 0.4 eV per atom on average, and a compound carries its elements' errors in proportion.", "The formation energy leaves out zero-point energy, which matters with so much hydrogen.", "The formation energy is relative to fcc Sr (ferromagnetic in r²SCAN, unlike the real metal; the moments lower that metal by about 8 meV per Sr atom), hcp Ru and H₂ molecules.", "Our list of phases has no other structure of this formula, so none was compared.", "The gap in r²SCAN is typically 20 to 30% too narrow, by our tests."], "structure": {"cell": {"a": 7.591}, "sites": [["Sr", "8c", 0.25, 0.25, 0.25], ["Ru", "4a", 0, 0, 0], ["H", "24e", 0.2261, 0, 0]], "relaxed_in": "r²SCAN", "before_relaxation": {"source": "a measured one from the Crystallography Open Database", "space_group": "Fm-3m", "cell": {"a": 7.6}, "sites": [["Sr", "8c", 0.25, 0.25, 0.25], ["Ru", "4a", 0, 0, 0], ["H", "24e", 0.223, 0, 0]]}}, "values": {"formation_energy_eV_per_atom": -0.701, "energy_above_hull_meV_per_atom": 0, "cohesive_energy_eV_per_atom": 3.36, "band_gap_eV": 2.57, "gap_is_direct": false, "least_direct_gap_eV": 2.63, "density_g_per_cm3": 4.29, "volume_Å3_per_atom": 12.15, "magnetic_order": "none", "dimensions_of_bonding": 3, "is_polar": false, "nearest_neighbours_Å": {"Ru–H": 1.72, "Sr–H": 2.69}, "neighbours": {"Sr": "12 H at 2.69 Å [SrH₁₂ cuboctahedron]", "Ru": "6 H at 1.72 Å [RuH₆ octahedron]", "H": "1 Ru at 1.72 Å and 4 Sr at 2.69 Å"}, "shortest_distances_of_other_pairs_Å": {"Sr–Ru": 3.29, "Sr–Sr": 3.8}, "lowest_mixture_of_other_formulas": [{"formula": "SrH2", "space_group": "Pnma", "share_of_atoms": 0.667, "formation_energy_eV_per_atom": -0.661, "structure_is_from": "the Materials Project"}, {"formula": "H2", "share_of_atoms": 0.222}, {"formula": "Ru", "share_of_atoms": 0.111}], "energy_above_that_mixture_meV_per_atom": -260}, "measured": ["Measured at an unlisted temperature: a = 7.600 Å (Moyer et al., Journal of Solid State Chemistry 3, 541, 1971; COD 1541263). The relaxed volume is 0.3% smaller. In the measured cell, the relaxed fractional coordinates put every atom within 0.03 Å of its measured place.", "Measured: density 4.25 g/cm³ (fluorite-type metal lattice).", "Measured: volume 12.19 Å³/atom (diffraction)."], "notes_on_the_results": {"notes": ["Through its 12 H, Sr shares faces with 6 Sr and 4 Ru, and corners with 12 Sr. Through its 6 H, Ru shares faces with 8 Sr.", "The relaxed crystal is itself among the listed phases, one from the Materials Project, and the Materials Project or the COD lists a sample in its space group.", "No moments survive from a start with parallel spins.", "The band gap is indirect, from Γ to X. The least direct gap lies at X."]}, "run_times": {"relaxation_and_ground_state": ["r²SCAN single point, 2 runs (9 atoms): 4 s (7×7×7 k-mesh) and 5 s (5×5×5 k-mesh, spin-polarised) on 4 vCPUs (AMD EPYC).", "r²SCAN relaxation (9 atoms, 5×5×5 k-mesh, 4 steps): 5 s on 4 vCPUs (AMD EPYC).", "r²SCAN single point with band energies, 2 runs (9 atoms, 5×5×5 k-mesh): 3 s (bands at 5 k-points) and 4 s (bands at 30 k-points) on 4 vCPUs (AMD EPYC).", "Together these used 84 vCPU-seconds."]}}